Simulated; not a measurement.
{"formula": "BaMg2Al2", "space_group": "I4/mmm", "property": "optical response and colour of a metal", "method": {"name": "r²SCAN", "program": "dft", "known_error": "In our tests on 21 metals, its reflectance near 633 nm missed the measured one by 4 percentage points in the median, but by 19 to 28 in copper, TiN and AuAl₂, and in an earlier test by 38 in VN."}, "notes": ["The spectrum is that of independent particles, without local fields or spin–orbit coupling. The free electrons' damping isn't calculated, but taken as 0.1 eV. The transitions between bands are smeared by 0.1 eV, and their lifetimes, which would smooth peaks and dips, are left out.", "A reflectance is a flat surface's at normal incidence, and the colour is that of its mirror reflection in daylight. They and ε are means over polarisations. The film is free-standing and has that mean ε, and the sunlight is AM1.5G. The sphere is far smaller than the wavelength, and a value for a range is a mean over photon energy. The dip is the lowest clear local minimum from 390 to 750 nm, and its place is only rough.", "The lowest plasmon is taken as the first energy at which ε₁ rises through zero with an ε₂ under 2, or under 5 if that zero is sharp. The strongest peak of energy loss can lie far higher. Over 8 eV ε₁ often grazes zero, so the plasmon can be many eV wide, and another zero could have counted. Its energy hasn't been tested against measurement."], "values": {"unscreened_plasma_energy_of_free_electrons_eV": 4.54, "least_unscreened_plasma_energy_over_polarisations_eV": 4.11, "polarisation_of_plasmon_and_onset": "along c", "lowest_plasmon_eV": 10.49, "interband_onset_eV": null, "reflectance_percent": {"450 nm": 50, "550 nm": 52, "633 nm": 58, "650 nm": 59}, "permittivity_at_633_nm": {"ε1": -5.3, "ε2": 18}, "dip_in_reflectance": {"wavelength_nm": 480, "reflectance_percent": 48}, "interband_ε2": {"0.5 eV": 25, "0.75 eV": 21, "1 eV": 22, "1.25 eV": 15, "1.5 eV": 21, "2 eV": 17, "3 eV": 15, "5 eV": 2.8}, "plasmonic_quality_−ε1/ε2_at_633_nm": 0.29, "colour_CIELAB": {"L*": 78, "a*": 5, "b*": 4, "C*": 6}, "sunlight_absorbed_by_an_opaque_piece_percent": 42, "daylight_through_a_10_nm_film_percent": 31, "width_of_hyperbolic_range_eV": 0.0, "absorption_of_a_small_sphere_in_water_um2_per_um3": {"400 to 700 nm": 18, "700 to 1350 nm": 6.7}, "mean_interband_ε2_from_800_to_2500_nm": 20}, "structure": {"cell": {"a": 4.804, "c": 11.936}, "sites": [["Ba", "2a", 0, 0, 0], ["Mg", "4d", 0, 0.5, 0.25], ["Al", "4e", 0, 0, 0.3894]], "relaxed_in": "r²SCAN", "starting_structure": "a calculated one from the Open Quantum Materials Database"}, "ground_state": {"method": "r²SCAN", "program": "dft", "energy_above_hull_meV_per_atom": 26, "magnetic_order": "none"}, "notes_on_the_results": {"notes": ["The free electrons' plasma energy is 4.54 eV (4.1 across c and 5.3 along c). The plasmon is given for light polarised along c, where the crystal conducts best. That polarisation's ε₁ first rises through zero at 2.35 eV, but with an ε₂ of 13 that is too damped to count as a plasmon. The lowest zero that is sharp, or has little loss, is the plasmon at 10.49 eV.", "Up to 8 eV, the mean ε₂ of the transitions between bands has a local peak of 22 at 1.6 eV. For light polarised along c, the ε₂ of the transitions between bands is already over 1 at 0.3 eV, the lowest energy that is looked at, so no onset is given. A clear window, in which it stays under 1 just above the plasmon, is looked for only where the plasmon lies under 5 eV.", "At 633 nm, depending on the polarisation, it reflects 60% across c and 56% along c, a contrast of 4 points.", "The absorption of a small sphere of it in water has no strong, clear peak between 0.5 and 5 eV, but rises to 193 μm² per μm³ by 5 eV. The sphere's plasmon needs ε₁ near −3.5 and a small ε₂.", "From 1.27 eV to 1.73 eV, ε₁ is negative for one polarisation and positive for another, and that is the widest of several such stretches. But to count as hyperbolic it has to be larger in size than ε₂ in both, and no such range is 0.05 eV wide. Within that stretch it comes nearest at 1.32 eV, where ε is 3.0 + 16i across c and −2.7 + 16i along c."]}, "run_times": {"this_property": ["r²SCAN single point with independent-particle optics (5 atoms, 512 k-points, 63 bands, k·p interpolation between the k-points): 39 s on 4 vCPUs (AMD EPYC)."]}}